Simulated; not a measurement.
{"formula": "GdCrB4", "space_group": "Pbam", "property": "band gap", "method": {"name": "HSE06, without phonons or spin–orbit coupling", "program": "dft", "known_error": "In our tests HSE06 closed several narrow gaps, of up to 0.3 eV, and an optical one of 0.75 eV. A zero can also be false where the real crystal has a lower symmetry."}, "notes": ["The remaining notes are on the crystal's structure and ground state.", "r²SCAN can give a metal moments that are too large, or that the real one lacks, and can choose the wrong order."], "caution": "The crystal's structure or ground state is in some doubt; see the notes after the results.", "values": {"band_gap_eV": 0.0}, "structure": {"cell": {"a": 5.974, "b": 11.537, "c": 3.484}, "sites": [["Gd", "4g", 0.1237, 0.1514, 0], ["Cr", "4g", 0.126, 0.4174, 0], ["B", "4h", 0.025, 0.6905, 0.5], ["B", "4h", 0.1125, 0.5463, 0.5], ["B", "4h", 0.1388, 0.9677, 0.5], ["B", "4h", 0.219, 0.8158, 0.5]], "relaxed_in": "r²SCAN", "starting_structure": "a calculated one from the Materials Project"}, "ground_state": {"method": "r²SCAN", "program": "dft", "energy_above_hull_meV_per_atom": 0, "band_gap_eV": 0.0, "magnetic_order": "antiferromagnetic", "kind_of_order_is_decided_in_this_method": false}, "notes_on_the_results": {"notes": ["The valence and conduction bands overlap, by at least 0.32 eV.", "The remaining notes are on the crystal's structure and ground state.", "The magnetic order is undecided, since the lowest states are too close to rank with confidence."]}, "run_times": {"this_property": ["HSE06 single point with band energies, 2 runs (24 atoms, 64 k-points, bands at 5 k-points, spin-polarised): 8.8 to 8.9 min each on 16 vCPUs (AMD EPYC).", "PBEsol+U single point, 2 runs (24 atoms, 18 k-points, spin-polarised): 18 to 19 s each on 4 vCPUs (AMD EPYC).", "PBEsol+U search for the lowest filling of the orbitals (24 atoms, 18 k-points, spin-polarised, light settings): 65 s on 4 vCPUs (AMD EPYC).", "Together these used 4.8 vCPU-hours."]}}